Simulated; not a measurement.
{"formula": "NbNi4Al", "space_group": "C2/m", "property": "Bader charges", "method": {"name": "r²SCAN, with Bader's analysis of the density", "program": "our DFT code", "known_error": "In our tests on over 100 crystals, our DFT code's and VASP's mean charges of an element differed by 0.01 e in the median, and by about 0.3 e at most, in perchlorates, where our DFT code's match a calculation with all the electrons."}, "notes": ["A Bader charge is not an oxidation state: in a salt it's usually smaller, and in an alloy it also counts how the atoms share the space.", "Our own script averages the atoms' charges, and gives any maximum of the density on a bond between two like atoms of a non-metal or metalloid to those atoms.", "Electrons between the atoms, as in an electride, count as an atom's unless the density has a maximum there."], "values": {"mean_charges_e": {"Nb": 1.15, "Ni": -0.74, "Al": 1.83}, "mean_basin_volumes_Å3": {"Nb": 12.6, "Ni": 13.5, "Al": 6.0}}, "structure": {"cell": {"a": 4.292, "b": 7.941, "c": 4.3, "beta": 96.35}, "sites": [["Nb", "2a", 0, 0, 0], ["Ni", "4g", 0, 0.3351, 0], ["Ni", "4h", 0, 0.1682, 0.5], ["Al", "2d", 0, 0.5, 0.5]], "relaxed_in": "r²SCAN", "starting_structure": "a calculated one from the Alexandria database"}, "ground_state": {"method": "r²SCAN", "program": "our DFT code", "energy_above_hull_meV_per_atom": 84, "magnetic_order": "none"}, "run_times": {"this_property": ["Our DFT code, r²SCAN single point with Bader charges (6 atoms, 1,215 k-points): 35 s on 4 vCPUs (AMD EPYC)."]}}